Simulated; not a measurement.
{"formula": "BaReO4F", "space_group": "C2/m", "property": "effective masses", "method": {"name": "r²SCAN without spin–orbit coupling or phonons, as the bare bands' conductivity masses, averaged over each edge's carriers at 300 K", "program": "The DFT code and BoltzTraP2 26.3.1"}, "notes": ["A carrier's mass is the harmonic mean over directions.", "The distance to the next band is the least at one k-point, among the states within 0.1 eV of the edge.", "A density-of-states mass gives the effective density of states at 300 K, and can lie under the conductivity mass where a band isn't parabolic.", "Spin–orbit coupling on its heavy atoms can change the masses markedly.", "Coordinates of k are in the reciprocal axes of the conventional cell.", "The remaining notes are on the crystal's structure and ground state.", "The gap in r²SCAN is typically 20 to 30% too narrow, by our tests."], "caution": "Some of these results are doubtful; see the notes after them.", "values": {"electron_mass_mₑ": 3.4, "electron_masses_by_direction_mₑ": {"along b": 3.1, "at 8° from a": 3.1, "at 8° from the normal to the ab plane": 4.3}, "electron_density_of_states_mass_mₑ": 3.1, "effective_density_of_conduction_states_at_300_K_per_cm3": 1.3e+20, "conduction_bottom_at": "zone-boundary point k = (0, 0, 0.5)", "distance_to_the_next_conduction_band_eV": 0.09, "hole_mass_mₑ": 15, "hole_masses_by_direction_mₑ": {"at 11° from a": 7.5, "along b": 25, "at 11° from the normal to the ab plane": 32}, "hole_density_of_states_mass_mₑ": 24, "effective_density_of_valence_states_at_300_K_per_cm3": 2.9e+21, "valence_top_at": "near k = (0.28, 0, −0.31)", "distance_to_the_next_valence_band_eV": 0.0}, "structure": {"cell": {"a": 9.132, "b": 8.376, "c": 7.603, "beta": 98.02}, "sites": [["Ba", "4i", 0.1923, 0, 0.165], ["Re", "4i", 0.3336, 0, 0.7373], ["O", "4i", 0.2244, 0, 0.5322], ["O", "4i", 0.4869, 0, 0.3087], ["O", "8j", 0.1753, 0.3274, 0.1371], ["F", "4i", 0.0824, 0, 0.8336]], "relaxed_in": "r²SCAN", "starting_structure": "a calculated one from the Alexandria database"}, "ground_state": {"method": "r²SCAN", "program": "dft", "energy_above_hull_meV_per_atom": 80, "magnetic_order": "none"}, "notes_on_the_results": {"notes": ["The valence band comes within 0.02 eV of its top at the zone-boundary point k = (0, 0, 0.5) too.", "The remaining notes are on the crystal's structure and ground state.", "The crystal's relaxation moved far from the starting structure."], "on_the_method": {"known_error": "We have no test on bands as narrow as its electrons' and holes', whose masses depend strongly on the functional, and whose real carriers often hop as small polarons."}}, "run_times": {"this_property": ["r²SCAN single point with band energies, 5 runs (14 atoms, 32 k-points): from 6 s (bands at 57 k-points) to 26 s (bands at 320 k-points) on 16 vCPUs, summing to 72 s.", "r²SCAN single point with band energies (14 atoms, 32 k-points, bands at 1 k-point): 11 s on 4 vCPUs (Intel Xeon).", "BoltzTraP2, band interpolation and Boltzmann transport (14 atoms, 11 bands, 583 irreducible k-points): 7 s on 4 vCPUs (Intel Xeon).", "Together these used 20 vCPU-minutes."]}}